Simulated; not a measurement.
{"formula": "MgIn2SnO6", "space_group": "R3", "property": "Seebeck coefficient against doping and temperature", "of": {"carriers": "holes"}, "method": {"name": "Boltzmann equation at a constant relaxation time, on HSE06's bands with spin–orbit coupling, as our own script fitted them to its levels and r²SCAN's", "program": "The DFT code and BoltzTraP2 26.3.1", "known_error": "In our only tests with gaps over 1 eV in r²SCAN, on three oxides and TiCoSb, whose gaps reach 2.2 eV, it fell short of all 14 measured coefficients, typically by a third."}, "notes": ["BoltzTraP2 interpolated the bands from 206 k-points that symmetry leaves distinct, and misses further points near the edges by about 2 meV.", "Each mass is that of one parabolic band with as many holes and the same conductivity or Seebeck coefficient.", "The values without an axis are for grains of all orientations side by side.", "While one sign of carrier conducts, the coefficient depends on how the relaxation time changes with energy, and not on its length. The second set of values has scattering in proportion to the density of states, which in doped crystals missed measurements by more, nearly always falling short, and sometimes had the wrong sign.", "Doping only moves the Fermi level in the static crystal's bands, which is crude at 10²¹ per cm³. Phonon drag and polarons are left out, and whether the crystal can be so doped or so heated isn't calculated.", "The remaining notes are on the crystal's structure and ground state.", "The gap in r²SCAN is typically 20 to 30% too narrow, by our tests."], "caution": "Some of these results are doubtful; see the notes after them.", "structure": {"cell": {"a": 5.382, "c": 14.298}, "sites": [["Mg", "3a", 0, 0, 0], ["In", "3a", 0, 0, 0.2148], ["In", "3a", 0, 0, 0.7151], ["Sn", "3a", 0, 0, 0.5041], ["O", "9b", 0.0169, 0.7134, 0.6021], ["O", "9b", 0.0214, 0.3772, 0.7702]], "relaxed_in": "r²SCAN", "starting_structure": "a calculated one from the Alexandria database"}, "values": {"net_doping_per_cm3": [1e+18, 1e+19, 1e+20, 1e+21], "seebeck_coefficient_microvolt_per_K": {"300 K": [753, 554, 357, 165], "600 K": [823, 625, 427, 231], "900 K": [864, 666, 467, 270]}, "seebeck_coefficient_with_scattering_by_density_of_states_microvolt_per_K": {"300 K": [702, 504, 309, 132], "600 K": [784, 586, 388, 192], "900 K": [828, 629, 431, 234]}, "seebeck_coefficient_by_axis_microvolt_per_K": {"a": {"300 K": [744, 546, 348, 157], "600 K": [816, 618, 420, 224], "900 K": [860, 661, 463, 266]}, "c": {"300 K": [770, 572, 374, 180], "600 K": [835, 637, 438, 241], "900 K": [870, 672, 474, 276]}}, "conductivity_over_relaxation_time_1e18_per_ohm_m_s": {"300 K": [0.0094, 0.094, 0.93, 8.4], "600 K": [0.0064, 0.064, 0.64, 6.0], "900 K": [0.0047, 0.047, 0.46, 4.4]}, "conductivity_over_relaxation_time_by_axis_1e18_per_ohm_m_s": {"a": {"300 K": [0.0094, 0.094, 0.92, 8.0], "600 K": [0.006, 0.06, 0.59, 5.5], "900 K": [0.0042, 0.042, 0.42, 4.0]}, "c": {"300 K": [0.0095, 0.095, 0.95, 9.0], "600 K": [0.0073, 0.073, 0.73, 7.0], "900 K": [0.0055, 0.055, 0.55, 5.3]}}, "fermi_level_below_the_valence_band_top_eV": {"300 K": [-0.17, -0.11, -0.05, 0.02], "600 K": [-0.39, -0.28, -0.16, -0.03], "900 K": [-0.64, -0.46, -0.28, -0.1]}, "conductivity_mass_in_electron_masses": {"300 K": [3.0, 3.0, 3.0, 3.4], "600 K": [4.4, 4.4, 4.4, 4.7], "900 K": [6.0, 6.0, 6.1, 6.4]}, "seebeck_mass_in_electron_masses": {"300 K": [7.5, 7.5, 7.4, 7.0], "600 K": [6.4, 6.4, 6.4, 6.2], "900 K": [5.9, 5.9, 5.9, 5.7]}, "highest_power_factor_over_relaxation_time_1e10_W_per_m_K2_s": {"300 K": 23, "600 K": 32, "900 K": 32}, "doping_at_that_power_factor_per_cm3": {"300 K": 9e+20, "600 K": 1e+21, "900 K": 1e+21}, "seebeck_coefficient_at_that_power_factor_microvolt_per_K": {"300 K": 178, "600 K": 231, "900 K": 270}, "gap_of_these_bands_eV": 3.45}, "ground_state": {"method": "r²SCAN", "program": "dft", "energy_above_hull_meV_per_atom": 19, "magnetic_order": "none"}, "notes_on_the_results": {"notes": ["The bands are r²SCAN's, corrected by a fit to HSE06's own levels at 54 k-points. Near the edges the fit misses a point that is left out of it by about 3 meV, on average.", "The bands have a gap of 3.45 eV, against a gap of 2.51 eV in r²SCAN with spin–orbit coupling.", "Within 0.3 eV of their top, the valence bands have maxima at a point near k = (0.32, −0.14, 0.11) (6 valleys), at Γ (one valley, 0.06 eV lower), at the zone-boundary point k = (0, 0.5, 1) (3 valleys, 0.12 eV lower), at the zone-boundary point k = (0, 0, 1.5) (one valley, in one spin–orbit branch, 0.19 eV lower) and further off at other points. Here k is in the reciprocal axes of the conventional cell. Valleys with a barrier of under 15 meV between them count as one. Where the coupling parts the spins, a valley that is named for a point may lie beside it.", "The highest power factor is sought among the dopings of 10¹⁷ to 10²¹ per cm³ that give the coefficient the carriers' own sign, and leave the Fermi level within 0.5 eV of the gap. At 600 and 900 K it is still rising at one of those limits."]}, "run_times": {"this_property": ["r²SCAN+SOC single point with band energies, 4 runs (10 atoms, 98 k-points): from 7 s (bands at 6 k-points) to 32 s (bands at 150 k-points) on 16 vCPUs (Intel Xeon), summing to 67 s.", "Gaussian-process model of a hybrid's correction to the bands, 3 runs: 1 to 2 s each on 4 vCPUs (AMD EPYC), summing to 5 s.", "HSE06+SOC single point with band energies, 2 runs (10 atoms, 3×3×3 k-mesh, light settings): 65 s (bands at 20 k-points) and 1.8 min (bands at 28 k-points) on 16 vCPUs (AMD EPYC).", "BoltzTraP2, band interpolation and Boltzmann transport (10 atoms, 20 bands, 206 irreducible k-points): 12 s on 4 vCPUs (AMD EPYC).", "BoltzTraP2, band interpolation and search for valleys (10 atoms, 20 bands, 206 irreducible k-points): 4 s on 4 vCPUs (AMD EPYC).", "Together these used 65 vCPU-minutes."]}}